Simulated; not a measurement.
{"formula": "GaCrTe3", "space_group": "P2_1/m", "property": "refractive index and optical absorption", "method": {"name": "r²SCAN+rVV10 by independent particles, moved to HSE06's gap, without excitons, local fields, phonons or spin–orbit coupling", "program": "dft", "known_error": "In our test on PbTe, whose gap spin–orbit coupling nearly closes, this method falsely made it a solar cell of 28% efficiency."}, "notes": ["Spin–orbit coupling, which is left out, may change the gap and this spectrum.", "HSE06 can open a false gap in a magnetic chalcogenide, pnictide or intermetallic compound of V, Cr, Fe, Co or Ni that is really a metal, or make a real gap far too wide: in one of our tests three times the measured one.", "The onsets share the error of HSE06's gap. In our tests on 44 magnetic insulators of 3d metals, HSE06 missed the measured gap, mostly an edge of absorption, by 0.7 eV on average, and was usually too wide.", "The remaining notes are on the crystal's structure and ground state.", "The ground state's band edges weren't searched for again with spin–orbit coupling, so its gap with that may be too wide. The ground state's two gaps alone don't show whether spin–orbit coupling has inverted the bands.", "r²SCAN+rVV10 can choose the wrong magnetic order, or give one to a crystal that really has none."], "caution": "Some of these results are doubtful; see the notes after them.", "structure": {"cell": {"a": 6.818, "b": 4.031, "c": 10.867, "beta": 97.38}, "sites": [["Ga", "2e", -0.001, 0.25, 0.2451], ["Cr", "2e", 0.5395, 0.25, 0.6655], ["Te", "2e", 0.2697, 0.25, 0.4495], ["Te", "2e", 0.6209, 0.25, 0.2081], ["Te", "2e", 0.8413, 0.25, 0.8612]], "relaxed_in": "r²SCAN+rVV10", "starting_structure": "a calculated one from the Alexandria database"}, "values": {"refractive_index_at_long_wavelengths": 3.45, "electronic_permittivity": 11.9, "refractive_index_at_589_nm": 3.98, "refractive_index_at_589_nm_by_polarisation": {"at 26° from c": 3.46, "along b": 3.7, "at 33° from a": 4.7}, "birefringence_at_long_wavelengths": 0.334, "birefringence_at_589_nm": 1.242, "abbe_number": null, "onset_of_direct_absorption_at_1_per_μm_eV": 0.89, "onset_above_band_gap_eV": 0.38, "onset_of_direct_absorption_at_10_per_μm_eV": 1.77, "direct_absorption_at_589_nm_per_μm": 27, "efficiency_of_an_ideal_solar_cell_0.5_μm_thick_by_direct_absorption_percent": 11.7}, "ground_state": {"method": "r²SCAN+rVV10", "program": "dft", "energy_above_hull_meV_per_atom": 57, "magnetic_order": "antiferromagnetic"}, "notes_on_the_results": {"notes": ["Spin–orbit coupling takes much of r²SCAN+rVV10's gap, so this spectrum, which lacks it, may be far from the real one.", "Every transition is moved up by 0.29 eV, which makes the least direct gap 0.53 eV, as in HSE06. The band gap in HSE06 is 0.50 eV, and without phonons nothing is absorbed between the two.", "The transition across r²SCAN+rVV10's least direct gap is forbidden or nearly so: its Kane energy 2|p|²/m is under 0.01 eV. The first transition at that point whose mean Kane energy is 1 eV or more lies 1.50 eV higher.", "Direct absorption that is under 1 per μm, but can still matter in a thick piece, begins at the least direct gap of 0.53 eV.", "Some polarisation reaches 1 per μm at 0.82 eV, and at 1.03 eV all of them do, a spread of 0.22 eV. The first polarisation lies at 20° from c and the last along b, 90° apart.", "Up to 8 eV, the mean ε₂, smoothed by 0.1 eV, has peaks of 14 at 2.6 eV and 11 at 3.9 eV.", "Light of 589 nm lies above the direct gap, so the index there is the real part of a complex one, which we haven't tested and which can change fast with the wavelength. The mean index doesn't rise from 656 nm to 486, where it is 4.24 and 3.96, so it has no Abbe number.", "Sunlight (AM1.5G) offers 66.6 mA/cm² above the band gap of 0.50 eV, of which a film 500 nm thick on a mirror, with no reflection at its front, absorbs 53.0. With only the radiative loss of a perfect absorber with that gap, a film's efficiency would be 11.7%. That is as uncertain as the absorption near the edge.", "The shift exceeds the gap that it corrects, so the strength of the absorption near the edge is uncertain. Where that absorption is strong, the index is uncertain too, even at long wavelengths. In a magnet one shift for all transitions is crude, and those within an ion's own shell, which colour many such crystals, are missing. Local fields would lower the index and the absorption most for light polarised perpendicular to its layers. In our tests on four layered semiconductors, that index less the one within the layers was 0.2 to 0.6 too high, so a large birefringence may be half the real one, and a small one many times too small or of the wrong sign. If p, d or f levels of Te form a band edge, spin–orbit coupling mixes them, which can brighten a weak or forbidden transition, though not one that parity forbids, and can shrink the spread between polarisations.", "The remaining notes are on the crystal's structure and ground state.", "The crystal lies 57 meV per atom above another structure of this formula, one built by analogy with a form of GaCrSe₃, in space group Pnma.", "Calculated moments can open a gap as narrow as this crystal's in one that is really a metal, as r²SCAN's do in TaSe₂, though a real gap may also be wider."]}, "run_times": {"this_property": ["HSE06 single point with band energies, 4 runs (20 atoms, 18 k-points, spin-polarised): from 30 s (bands at 9 k-points) to 57 s (bands at 11 k-points) on 32 vCPUs (AMD EPYC), summing to 3.1 min.", "PBEsol+U single point, 6 runs (20 atoms, 6 k-points, spin-polarised): 13 to 21 s each on 4 vCPUs (AMD EPYC), summing to 1.7 min.", "PBEsol+U search for the lowest filling of the orbitals (20 atoms, 6 k-points, spin-polarised, light settings): 2.4 min on 4 vCPUs (AMD EPYC).", "r²SCAN+rVV10 single point with independent-particle optics (20 atoms, 144 k-points, 72-point k-mesh for the optics, 274 bands, k·p interpolation between the k-points, spin-polarised): 5.1 min on 16 vCPUs (Intel Xeon).", "r²SCAN+rVV10 single point with independent-particle optics (20 atoms, 144 k-points, 1 k-point for the optics, 46 empty bands, spin-polarised): 98 s on 16 vCPUs (AMD EPYC).", "Together these used 3.7 vCPU-hours."]}}